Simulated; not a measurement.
{"formula": "Sr2Au4ZnSn3", "space_group": "P-4m2", "property": "electric field gradients and quadrupole couplings", "method": {"name": "r²SCAN", "program": "dft", "known_error": "These runs use's own PAW data, which differ from the ground state's."}, "notes": ["The gradients are for atoms at rest. Vzz is the tensor's principal value of largest size. A coupling is the size of eQVzz/h, for the isotope's tabulated quadrupole moment Q (Stone, IAEA, INDC(NDS)-0833, 2021). A site's number counts its element's sites in the structure's order.", "Spin–orbit coupling is left out, which can move the gradients at and beside Au and Sn. In our tests it moved some heavy elements' by next to nothing, and Bi's in Bi₂Se₃ by over half."], "caution": "Some of these results are doubtful; see the notes after them.", "structure": {"cell": {"a": 4.66, "c": 11.1}, "sites": [["Sr", "2g", 0, 0.5, 0.2476], ["Au", "1a", 0, 0, 0], ["Au", "1b", 0.5, 0.5, 0], ["Au", "2g", 0, 0.5, 0.6236], ["Zn", "1c", 0.5, 0.5, 0.5], ["Sn", "1d", 0, 0, 0.5], ["Sn", "2g", 0, 0.5, 0.8664]], "relaxed_in": "r²SCAN", "starting_structure": "a calculated one from the Alexandria database"}, "values": {"sites": {"Sr": {"Vzz_1e21_V_per_m2": 1.25, "asymmetry": 0.18, "isotope": "87Sr", "quadrupole_coupling_size_MHz": 9.2, "highest_NQR_line_MHz": 1.53}, "Au1": {"Vzz_1e21_V_per_m2": -6.95, "asymmetry": 0.0, "Vzz_axis": "along c", "isotope": "197Au", "quadrupole_coupling_size_MHz": 92.0, "highest_NQR_line_MHz": 46.0}, "Au2": {"Vzz_1e21_V_per_m2": -5.49, "asymmetry": 0.0, "Vzz_axis": "along c", "isotope": "197Au", "quadrupole_coupling_size_MHz": 72.7, "highest_NQR_line_MHz": 36.3}, "Au3": {"Vzz_1e21_V_per_m2": 13.7, "asymmetry": 0.45, "Vzz_axis": "at right angles to c", "isotope": "197Au", "quadrupole_coupling_size_MHz": 181, "highest_NQR_line_MHz": 93.5}, "Zn": {"Vzz_1e21_V_per_m2": 1.16, "asymmetry": 0.0, "isotope": "67Zn", "quadrupole_coupling_size_MHz": 3.41, "highest_NQR_line_MHz": 1.02}, "Sn1": {"Vzz_1e21_V_per_m2": -4.03, "asymmetry": 0.0}, "Sn2": {"Vzz_1e21_V_per_m2": 2.62, "asymmetry": 0.04}}}, "ground_state": {"method": "r²SCAN", "program": "dft", "energy_above_hull_meV_per_atom": 7, "magnetic_order": "none"}, "notes_on_the_results": {"notes": ["By Löwdin's projections in the DFT code, Au1's d orbitals hold 9.66 electrons, and dxy + dx²−y² − (dxz + dyz)/2 − dz² is +0.02, with z along the axis of Vzz; Au2's d orbitals hold 9.66 electrons, and dxy + dx²−y² − (dxz + dyz)/2 − dz² is +0.02, with z along the axis of Vzz; Au3's d orbitals hold 9.65 electrons, and dxy + dx²−y² − (dxz + dyz)/2 − dz² is −0.03, with z along the axis of Vzz. These counts move charge from anions to cations, so they compare only between sites with like neighbours, and to about 0.03 electron. A positive imbalance makes Vzz more positive, but uneven p orbitals, which aren't counted, often outweigh it.", "The gradient at Au1, Au2 and Au3 is less sure than the known error says. Those of linear gold(I) were 11 to 38% too small, and those of square-planar gold(III) up to 1.9 mm/s off, most of all where the measured one is near zero.", "At Sr, Zn, Sn1 and Sn2, a coarser mesh of k-points may change the gradient by up to a quarter, or by 0.04 × 10²¹ V/m² where it is small."]}, "run_times": {"this_property": ["r²SCAN single point with electric field gradients (10 atoms, 1,620 k-points): 3.7 min on 4 vCPUs (Intel Xeon).", "r²SCAN single point with electric field gradients on a coarser k-mesh as a check (10 atoms, 768 k-points): 2.1 min on 4 vCPUs (Intel Xeon).", "r²SCAN single point (10 atoms, 384 k-points): 43 s on 4 vCPUs (AMD EPYC).", "Together these used 26 vCPU-minutes."]}}